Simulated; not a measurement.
{"formula": "KCrF3", "space_group": "C2/m", "property": "surface energy and band edges", "of": {"face": "(0 1 0)", "termination": "half a plane of K, with F at 0.19 Å beneath it as cut"}, "method": {"name": "r²SCAN+U (U = 1 eV on Cr) on a slab", "program": "dft", "known_error": "Magnets with a gap are untested, and on ten faces of other crystals ionisation energies were on average 0.8 eV too low in r²SCAN and 0.4 eV off in HSE06, and up to 1.7 and 1.1 too low. No slab in those tests had a U."}, "notes": ["The slab was started in the crystal's magnetic order, and no other was tried at the face.", "The band edges are the crystal's own, and leave out the face's states in the gap.", "The moments are sizes, for each element's outermost atoms, however deep those lie. Each is within a sphere whose radius is about 0.4 of its atom's shortest bond, so a change in that bond at the face changes the value by that alone.", "The cut leaves half of one plane on each side, and a face that ends in a whole plane can have very different values.", "The cut breaks 35.7 K–F (2.75 to 3.32 Å) and 5.9 Cr–F (2.36 Å) bonds per nm², for the two new faces together.", "In the slab's middle, the orbitals that have a U started from the crystal's own filling. Near its faces they went on from a thinner slab's, which had started from that too. The free atoms were slightly shaken. The outer ions' other fillings weren't searched, and one may lie lower.", "The slab is bare and stoichiometric. A learned potential (PET-OMat) chose its cut and starting positions, from which r²SCAN+U relaxed it, with its middle held. A reconstruction may have been missed.", "The remaining notes are on the crystal's structure and ground state.", "In our tests on five chlorides and bromides, the gap in r²SCAN with a U was up to 1.5 eV too narrow. We have tested no fluoride, whose gap may be several eV too narrow.", "r²SCAN+U can choose the wrong magnetic order, or give one to a crystal that really has none."], "caution": "Some of these results are doubtful; see the notes after them.", "values": {"surface_energy_J_per_m2": 0.43, "ionisation_energy_eV": 2.8, "electron_affinity_eV": 0.71, "gap_at_face_eV": 1.94, "empty_surface_states_below_conduction_bottom_eV": 0.16, "tensile_surface_stress_averaged_over_directions_N_per_m": -0.7, "outer_atoms_move_out_from_slab_middle_A": {"K": -0.41}, "moment_within_spheres_of_topmost_atoms_μB": {"Cr": 3.02}, "their_moment_within_spheres_in_the_crystal_μB": {"Cr": 3.1}}, "structure": {"cell": {"a": 7.893, "b": 8.657, "c": 5.813, "beta": 132.88}, "sites": [["K", "4g", 0, 0.2477, 0], ["Cr", "2c", 0, 0, 0.5], ["Cr", "2d", 0, 0.5, 0.5], ["F", "4h", 0, 0.2278, 0.5], ["F", "4i", 0.2071, 0, 0.4138], ["F", "4i", 0.3127, 0, 0.0447]], "relaxed_in": "r²SCAN+U (U = 1 eV on Cr)", "starting_structure": "a measured one from the Crystallography Open Database", "slab": {"atoms": 100, "thickness_A": 21.6, "surface_cell": {"a": 7.89, "b": 8.52, "gamma": 90.1}}}, "ground_state": {"method": "r²SCAN+U", "program": "dft", "energy_above_hull_meV_per_atom": 43, "magnetic_order": "antiferromagnetic"}, "notes_on_the_results": {"notes": ["The lowest of the face's empty states lies only 0.86 eV under the vacuum level, and so may reach well outside the face.", "A calculation of the band edges in HSE06 failed.", "Another cut of this face, which the learned potential puts about as low or lower, wasn't calculated to the end or failed a check.", "The remaining notes are on the crystal's structure and ground state.", "The lowest calculated mixture of competing phases rests on the fitted energy of Cr, with which that metal's compounds are usually off by 0.1 eV for each of its atoms, and seldom by over 0.3. Alloys and other metal-rich compounds of Cr are left out in r²SCAN+U, and one of them might lower the mixture."]}, "run_times": {"this_property": ["The learned potential PET-OMat, first guess at the structure, which DFT may not use (20 atoms): 9 s on 4 vCPUs (Intel Xeon).", "The learned potential PET-OMat, screening and relaxations of candidate slabs, 4 runs: from 57 s (at most 96 atoms, 1 face) to 5.6 min (at most 200 atoms, 1 face) on 16 vCPUs (Intel Xeon), summing to 12 min.", "r²SCAN+U relaxation in a fixed cell, 11 runs (spin-polarised): from 24 s (20 atoms, 48 k-points, 5 steps) to 4.8 min (60 atoms, 6 k-points, cell with vacuum, 7 steps) on 16 vCPUs, summing to 22 min.", "r²SCAN+U single point, 15 runs (spin-polarised): from 9 s (20 atoms, 54 k-points) to 4.8 min (100 atoms, 16 k-points, cell with vacuum) on 16 vCPUs (AMD EPYC), summing to 18 min.", "r²SCAN+U single point with band energies, 3 runs (bands at 20 k-points, spin-polarised, cell with vacuum): from 2.1 min (60 atoms, 12 k-points) to 7.1 min (100 atoms, 16 k-points) on 16 vCPUs (AMD EPYC), summing to 15 min.", "r²SCAN+U single point with band energies (20 atoms, 30 k-points, bands at 1 k-point, spin-polarised): 15 s on 4 vCPUs (Intel Xeon).", "HSE06 single point with band energies (20 atoms, 30 k-points, bands at 2 k-points, spin-polarised): 26 s on 16 vCPUs (AMD EPYC).", "HSE06 single point (40 atoms, 4 k-points, spin-polarised, cell with vacuum): 22 min on 16 vCPUs (AMD EPYC).", "HSE06 single point (60 atoms, 6 k-points, spin-polarised, cell with vacuum): 65 min on 32 vCPUs (Intel Xeon).", "HSE06 single point, unfinished (60 atoms, 4 k-points, spin-polarised, cell with vacuum): 20 h on 16 vCPUs (AMD EPYC).", "Together these used 379 vCPU-hours.", "These runs were for 4 cuts of its faces together."]}}